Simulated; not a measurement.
{"formula": "Rb2Eu(CO3)2", "space_group": "R-3m", "property": "Bader charges", "method": {"name": "r²SCAN, with Bader's analysis of the density", "program": "our DFT code", "known_error": "In our tests on over 100 crystals, our DFT code's and VASP's mean charges of an element differed by 0.01 e in the median, and by about 0.3 e at most, in perchlorates, where our DFT code's match a calculation with all the electrons."}, "notes": ["A Bader charge is not an oxidation state: in a salt it's usually smaller, and in an alloy it also counts how the atoms share the space.", "Our own script averages the atoms' charges, and gives any maximum of the density on a bond between two like atoms of a non-metal or metalloid to those atoms.", "The remaining notes are on the crystal's structure and ground state.", "r²SCAN can make the volume of a compound of divalent Eu 5% too small.", "r²SCAN puts europium's filled 4f states too high, so the real gap may be much wider than r²SCAN's.", "r²SCAN can choose the wrong magnetic order, or give one to a crystal that really has none."], "caution": "The crystal's structure or ground state is in some doubt; see the notes after the results.", "structure": {"cell": {"a": 5.604, "c": 19.13}, "sites": [["Rb", "6c", 0, 0, 0.2081], ["Eu", "3a", 0, 0, 0], ["C", "6c", 0, 0, 0.4126], ["O", "18h", 0.133, 0.867, 0.5872]], "relaxed_in": "r²SCAN", "starting_structure": "a calculated one, made by putting other elements into a structure from the Materials Project or the Crystallography Open Database and relaxing it with the learned potential PET-OMat"}, "values": {"mean_charges_e": {"Rb": 0.87, "Eu": 1.68, "C": 2.34, "O": -1.35}, "mean_basin_volumes_Å3": {"Rb": 24.5, "Eu": 19.0, "C": 3.5, "O": 16.4}}, "ground_state": {"method": "r²SCAN", "program": "our DFT code", "energy_above_hull_meV_per_atom": 4, "magnetic_order": "ferromagnetic", "kind_of_order_is_decided_in_this_method": false}, "notes_on_the_results": {"notes": ["The remaining notes are on the crystal's structure and ground state.", "The magnetic order is undecided, since the lowest states are too close to rank with confidence.", "The gap depends on the order: in r²SCAN and on the same k-points, another state, with opposed spins and no net moment, has a gap that is 0.07 eV wider."]}, "run_times": {"this_property": ["Our DFT code, r²SCAN single point with Bader charges (11 atoms, 242 k-points, spin-polarised): 62 s on 4 vCPUs (Intel Xeon)."]}}